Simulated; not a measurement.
{"formula": "La6FeTe2", "space_group": "P-62m", "property": "magnetocrystalline anisotropy and orbital moments", "method": {"name": "r²SCAN with spin–orbit coupling, in the projected form, by second variation, summed by tetrahedra", "program": "dft", "known_error": "On 20 ferromagnetic metals in our tests, given their measured structures and orders, it had the measured easy direction for 16 and the anisotropy constant within a factor of two for 10, but another order can reverse its sign. r²SCAN has no unique form for spins that can tilt. On 60 random magnets with small cells, in the DFT code but with smearing, older PAW data and coarser k-meshes, the spin–orbit part in its multicollinear form, which we trust less, differed from the projected form's by a median of 21%, and had the other sign for 6. In the projected form, second variation came within 10% of self-consistent runs for 56 of the 58 of those that had both."}, "notes": ["The anisotropy is for 0 K, and includes the dipolar energy. We haven't tested the orbital moments against measurements.", "An element's sites are numbered as they come in the structure.", "The remaining notes are on the crystal's structure and ground state.", "r²SCAN+rVV10 can give a metal moments that are too large, or that the real one lacks, and can choose the wrong order.", "r²SCAN puts the magnetic metals Cr, Fe and Co too low in energy beside many of their compounds, so this crystal's energy above the hull may be too high."], "caution": "The crystal's structure or ground state is in some doubt; see the notes after the results.", "structure": {"cell": {"a": 8.794, "c": 4.137}, "sites": [["La", "3f", 0.417, 0, 0], ["La", "3g", 0.7613, 0, 0.5], ["Fe", "1a", 0, 0, 0], ["Te", "2d", "1/3", "2/3", 0.5]], "relaxed_in": "r²SCAN+rVV10", "starting_structure": "a calculated one from the Alexandria database"}, "values": {"anisotropy_constant_MJ_per_m3": 0.07, "anisotropy_energy_meV_per_magnetic_atom": 0.12, "easy_axis": "a", "hard_axis": "c", "direction_is_clear_of_the_k_point_error": true, "orbital_moments_μB": {"spins along a": {"La1": -0.002, "La2": -0.017, "Fe": 0.047}, "spins along [120]": {"La1": -0.004, "La2": -0.016, "Fe": 0.05}}}, "ground_state": {"method": "r²SCAN+rVV10", "program": "dft", "energy_above_hull_meV_per_atom": 75, "magnetic_order": "antiferromagnetic"}, "notes_on_the_results": {"notes": ["In the calculated order, spins are parallel out to 8.27 Å, and opposed in 2/3 of the Fe–Fe pairs at 8.79 Å and in 2/3 at 9.72 Å. The real crystal's pattern can be another.", "Spin–orbit coupling is added to the collinear state by second variation. In r²SCAN the spin moments within atomic spheres are La1 ±0.17 and ±0.07; La2 ±0.27 and ±0.20; Fe ±2.54 μB.", "The easiest direction is a. Spins along [120] cost 0.120 meV per magnetic atom more, and along c, the hardest, 0.337. The barrier between the first two is K = 0.070 MJ/m³, to within about 0.024 from the k-points and how they are summed. The order has less symmetry than the crystal, and this is for the domain whose spins are reversed by the shortest step along [110] and kept by that along a.", "In meV per magnetic atom, the energy along [120] less that along a is made of +0.084 from spin–orbit coupling in second variation with smearing, +0.034 from removing the smearing and +0.002 from the dipolar fields between the atoms (without a sample's shape). Half the change in each element's spin–orbit energy is La +0.050, Fe +0.009, Te +0.000. That splits what two elements cause together equally between them, and would add up to the first part if second order were exact.", "Orbital moments are means over a site's atoms, projected on orthogonalised (Löwdin) atomic orbitals, in second variation, and positive where parallel to the atom's spin.", "The dipolar part is summed over the spin density of the run without spin–orbit coupling. It leaves out each atom's field on itself, taking an atom to be all the points that lie nearest to it. With touching spheres as the atoms, it would be +0.004 meV per magnetic atom, in place of +0.002.", "In its projected form, r²SCAN sees the spin density only along the direction that is being tested, so a tilt of the spins away from that direction has no exchange field.", "The finest k-mesh has 576 points. The directions' energies are summed on it by tetrahedra, which have no smearing but converge more slowly with the k-mesh. The density, the spin and orbital moments and the elements' shares have a Gaussian smearing of 0.1 eV. The PAW data and the cutoff, of 561 eV, are the defaults of the DFT code.", "The remaining notes are on the crystal's structure and ground state.", "A non-collinear magnetic order, of which none was calculated, is likely to be lower.", "In its magnetic order, a distortion strains the crystal by up to 0.4%, which is averaged out in the structure that is given."]}, "run_times": {"this_property": ["r²SCAN single point (18 atoms, 72 k-points, spin-polarised): 2.4 min on 8 vCPUs (Intel Xeon).", "NumPy and SciPy, dipolar sum over the spin density: 10 s on 8 vCPUs (Intel Xeon).", "r²SCAN single point with force-theorem magnetic anisotropy, continued from the converged state (18 atoms, 72 k-points, 576-point k-mesh for the non-self-consistent bands, spin-polarised): 18 min on 8 vCPUs (Intel Xeon).", "Together these used 2.8 vCPU-hours."]}}